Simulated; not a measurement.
{"formula": "SrNb2O6", "space_group": "P2_1/c", "property": "point defect", "of": {"defect": "Nb on Sr's site"}, "method": {"name": "HSE06 supercell at one k-point, with the atoms held where r²SCAN left them after a search in PBEsol, and corrected for its size", "program": "VASP 6.6.1, with our DFT code for the band gap and the permittivities, and pydefect 0.10.1 for the correction", "known_error": "This sort of defect wasn't checked systematically, but donors' levels deeper than 0.1 eV were 0.3 eV from measured ones on average, and anion vacancies' 0.5 eV."}, "notes": ["Charges from +3 to +1 were calculated, in a supercell of 72 atoms whose images lie 9.5 Å apart. There, at one mean-value k-point, away from Γ, VASP relaxed ten defect structures with PBEsol, and then, with r²SCAN, the best at each charge that the defect held. A relaxation stops, often at its first step in the second functional, once it is predicted to gain under 4 meV more in the first or 8 meV in the second, and that gain is counted. One that runs out of steps may have up to 50 meV left. The size correction (after Kumagai and Oba) uses a static permittivity of 16 to 51 by axis.", "Where Nb has a partly filled d or f shell, its levels are less sure, since its structures and spins are r²SCAN's, and a hybrid too can misplace such a shell.", "In such a compound of Nb, HSE06's gap may be too wide as well as too narrow, and the levels' depths err with it.", "The remaining notes are on the crystal's structure and ground state.", "In a wide-gap oxide of Ti, V, Nb, Ta, Mo or W, the gap in r²SCAN is typically 0 to 15% below the measured edge of absorption, by our tests."], "caution": "Some of these results are doubtful; see the notes after them.", "values": {"host_band_gap_eV": 4.53, "stable_charges": [3, 2, 1, 0], "further_charges_may_be_stable": true, "transition_levels": [{"charges": "+3/+2", "above_valence_band_eV": 3.14, "below_conduction_band_eV": 1.39}, {"charges": "+2/+1", "above_valence_band_eV": 3.92, "below_conduction_band_eV": 0.61}, {"charges": "+1/0", "above_valence_band_eV": null, "below_conduction_band_eV": null}]}, "structure": {"cell": {"a": 7.717, "b": 5.601, "c": 11.046, "beta": 90.32}, "sites": [["Sr", "4e", 0.2499, 0.0352, 0.0391], ["Nb", "4e", 0.0122, 0.5258, 0.144], ["Nb", "4e", 0.4765, 0.0336, 0.3573], ["O", "4e", 0.0336, 0.7187, 0.9743], ["O", "4e", 0.0483, 0.6373, 0.712], ["O", "4e", 0.2486, 0.1408, 0.3711], ["O", "4e", 0.2508, 0.0328, 0.6462], ["O", "4e", 0.4491, 0.6421, 0.7129], ["O", "4e", 0.4668, 0.7195, 0.9743]], "relaxed_in": "r²SCAN", "starting_structure": "a measured one from the Crystallography Open Database"}, "ground_state": {"method": "r²SCAN", "program": "our DFT code", "energy_above_hull_meV_per_atom": 0, "magnetic_order": "none"}, "notes_on_the_results": {"notes": ["VASP then ran HSE06 on three of the defect's structures and on the perfect cell, with the atoms held. Those are the states that were stable in r²SCAN or might become so, and the hybrid hasn't tested any other charge. The valence-band top is the perfect cell's highest level, moved by r²SCAN's step from its k-point to the true top, and the gap of 4.5 eV is HSE06's by our DFT code.", "As the Fermi level rises through the gap, the defect's charge goes from +3 to +2, then +1, then 0. (+3/+2) lies 3.14 eV above the valence-band top and 1.39 eV below the conduction-band bottom. (+2/+1) lies 3.92 eV above the valence-band top and 0.61 eV below the conduction-band bottom. (+1/0) isn't settled: at a charge of 0, its electron might trap itself in so polar a crystal, and no distortion that would trap it was calculated. It isn't known whether the defect can turn negative.", "Counting from the valence-band top, the study from r²SCAN's energies, in the same gap, has (+3/+2) at 3.30 eV; (+2/+1) at 3.90 eV; (+1/0) not settled.", "At a charge of +3, it has 6 O at 1.87 to 2.46 Å, where Sr had 8 O at 2.54 to 2.69 Å (of which 2 O are now 2.88 Å away), and lies 0.5 Å off the site. At a charge of +2, with one unpaired electron and 91% of the atoms' spin on one Nb, it has 6 O at 1.97 to 2.34 Å, where Sr had 8 O at 2.54 to 2.69 Å (of which 2 O are now 3.01 Å away), and lies 0.6 Å off the site. At a charge of +1, it has 6 O at 2.00 to 2.43 Å, where Sr had 8 O at 2.54 to 2.69 Å (of which 2 O are now 3.13 to 3.26 Å away), and lies 0.8 Å off the site.", "Places off the site weren't searched at a charge of +3, and so small an ion may lie lower at one. Only the nearest neighbours are listed, so longer bonds may be left out."]}, "run_times": {"this_property": ["Our DFT code, r²SCAN single point, 2 runs (36 atoms): 22 s (24 k-points) and 54 s (90 k-points) on 4 vCPUs (Intel Xeon 6975P-C).", "Our DFT code, HSE06 single point (36 atoms, 18 k-points): 1.7 min on 16 vCPUs (AMD EPYC 9R45).", "Our DFT code, r²SCAN single point with band energies (36 atoms, 48 k-points, bands at 4 k-points): 35 s on 4 vCPUs (Intel Xeon 6975P-C).", "Our DFT code, r²SCAN DFPT Γ-point phonons, permittivity and Born charges with their ground state (36 atoms, 24 k-points, further k-points of its own for the field's response): 7 s on one H100 GPU.", "pydefect, finite-size charge corrections, 16 runs: 2 to 3 s each on 4 vCPUs (AMD EPYC), summing to 37 s.", "Its runs, timed or not, include those on the perfect crystal, and the semilocal search for the defect's structures."]}}